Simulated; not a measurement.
{"formula": "Cs3NaPu2Cl9", "space_group": "P-3m1", "property": "relaxed structure and formation energy", "method": {"name": "r²SCAN+U (U = 1 eV on Pu)", "program": "dft", "known_error": "On 18 oxides and halides of Np and Pu in our tests, each left out of the fit of its elements' energies, it missed measured formation enthalpies by 0.04 eV per atom on average, but, partly against estimated enthalpies, it put some halides 0.05 to 0.27 too low."}, "notes": ["A learned potential took the relaxation's first steps, and DFT finished it. No distortion of lower symmetry was looked for, except any that an order of spins or orbitals brings, so the crystal may be unstable against one.", "The values with spin–orbit coupling rest on a further run, with no atom moved and the spins started along c. All the others leave it out.", "The hull is built from a list of measured and predicted phases of these elements, in the same method. Most of those were relaxed by a learned potential and then loosely by DFT, which in a few left the potential's cell as it was.", "The energies of the metals with a U, and of O₂, F₂ and Cl₂, each have a shift that is fitted to measured formation enthalpies.", "The density takes Pu's mass number as 244.", "The states at the Fermi level are averaged over about 0.1 eV.", "A label such as Cs1 counts that element's sites, in the structure's order.", "The formation energy is relative to bcc Cs, bcc Na, Pu's fitted energy and Cl₂'s fitted energy.", "Our list of phases has no other structure of this formula, so none was compared.", "In our tests, r²SCAN+U put plutonium's dihalides, Pu₂Cl₅ and Pu₂Br₅ 40 to 110 meV per atom below mixtures of the metal and the trihalide. That is doubtful, since a study of the phase diagram of Pu and PuCl₃ found no lower chloride (Los Alamos report LADC-5728).", "The moments on plutonium are the spins alone, without the orbital moment, which opposes the spin and is usually as large or larger. The real moments on plutonium, and their order, may be quite different, and in many such metals they vanish. With five 5f electrons plutonium's real moment is about 1 μB at most, and with six it is zero, so a larger spin here doesn't mean a larger real moment.", "Plutonium has no stable isotope, so this crystal is radioactive.", "The formation energy isn't corrected for spin–orbit coupling.", "r²SCAN+U can choose the wrong magnetic order, or give one to a crystal that really has none."], "caution": "Some of these results are doubtful; see the notes after them.", "values": {"formation_energy_eV_per_atom": -2.35, "energy_above_hull_meV_per_atom": 0, "band_gap_eV": 0.0, "states_at_fermi_level_per_eV_per_atom": 0.38, "unenhanced_sommerfeld_coefficient_mJ_per_K2_per_mol_of_atoms": 0.89, "density_g_per_cm3": 4.04, "volume_Å3_per_atom": 33.7, "magnetic_order": "antiferromagnetic", "kind_of_order_is_decided_in_this_method": false, "net_moment_μB_per_formula_unit": 0.0, "band_gap_with_spin_orbit_eV": 0.0, "states_at_fermi_level_with_spin_orbit_per_eV_per_atom": 0.41, "dimensions_of_bonding": 3, "is_polar": false, "nearest_neighbours_Å": {"Pu–Cl": 2.73, "Na–Cl": 2.74, "Cs–Cl": 3.82}, "neighbours": {"Cs1": "12 Cl (6 at 3.89 and 6 at 3.90 Å) [CsCl₁₂ cuboctahedron]", "Cs2": "12 Cl (3 at 3.82, 6 at 3.90 and 3 at 4.03 Å) [CsCl₁₂ cuboctahedron]", "Na": "6 Cl at 2.74 Å [NaCl₆ octahedron]", "Pu": "6 Cl (3 at 2.73 and 3 at 2.82 Å) [PuCl₆ octahedron]", "Cl1": "2 Pu at 2.82 Å (180° apart) and 4 Cs (2 at 3.90 and 2 at 4.03 Å)", "Cl2": "1 Pu at 2.73 Å, 1 Na at 2.74 Å and 4 Cs (1 at 3.82, 1 at 3.89 and 2 at 3.90 Å)"}, "lowest_mixture_of_other_formulas": [{"formula": "Cs2NaPuCl6", "space_group": "Fm-3m", "share_of_atoms": 0.5, "formation_energy_eV_per_atom": -2.367, "structure_is_by_analogy": true}, {"formula": "Cs3PuCl6", "space_group": "C2/c", "share_of_atoms": 0.333, "formation_energy_eV_per_atom": -2.399, "structure_is_by_analogy": true}, {"formula": "NaPu2Cl6", "space_group": "P-3", "share_of_atoms": 0.15, "formation_energy_eV_per_atom": -2.39, "structure_is_from": "our own calculations"}, {"formula": "Pu", "share_of_atoms": 0.017}], "energy_above_that_mixture_meV_per_atom": -8}, "structure": {"cell": {"a": 7.8, "c": 9.594}, "sites": [["Cs", "1a", 0, 0, 0], ["Cs", "2d", "1/3", "2/3", 0.3482], ["Na", "1b", 0, 0, 0.5], ["Pu", "2d", "1/3", "2/3", 0.8229], ["Cl", "3e", 0.5, 0, 0], ["Cl", "6i", 0.1644, 0.8356, 0.6674]], "relaxed_in": "r²SCAN+U (U = 1 eV on Pu)", "before_relaxation": {"source": "a calculated one from the Alexandria database", "space_group": "P-3m1", "cell": {"a": 7.849, "c": 9.657}, "sites": [["Cs", "1a", 0, 0, 0], ["Cs", "2d", "1/3", "2/3", 0.3519], ["Na", "1b", 0, 0, 0.5], ["Pu", "2d", "1/3", "2/3", 0.8277], ["Cl", "3e", 0.5, 0, 0], ["Cl", "6i", 0.1669, 0.8331, 0.6699]]}}, "notes_on_the_results": {"notes": ["Through its 6 Cl, Na shares corners with 6 Pu. Through its 6 Cl, Pu shares corners with 3 Na and 3 Pu (Pu–Cl–Pu 180°). That count leaves out Cs.", "The relaxed crystal is itself among the listed phases, one from Alexandria.", "The lowest calculated mixture of competing phases rests on the fitted energy of Pu, with which that metal's compounds can be off by 1 eV for each of its atoms. Alloys and other metal-rich compounds of Pu are left out in r²SCAN+U, and one of them might lower the mixture.", "The magnetic order is undecided, since the lowest states are too close to rank with confidence.", "An order of the f orbitals strains the crystal by up to 0.4% and shifts atoms by up to 0.03 Å, which is averaged out in the structure that is given.", "Occupations of the f shells' natural orbitals, out of 1 for each spin, with U = 1 eV on Pu: Pu, majority 1.00 × 2, 0.99 × 3, 0.51, 0.04 and minority 0.03 × 2, 0.02, 0.01 × 3, 0.00. These 5f orbitals are found without spin–orbit coupling, which would mix them, so the real states are combinations of them.", "The electrons with a U may settle in several states, and this is the lowest that a search found in this cell. The orbitals with a U have less symmetry than the starting structure, and the atoms were free to follow.", "Any gap is under 0.05 eV. Its Fermi level lies about 0.2 eV above a gap of about 0.9 eV, with 2 electrons between them for every 30 atoms, and about 0.1 eV below a gap of about 0.6 eV, with 2 holes between them for every 30 atoms.", "With spin–orbit coupling any gap is at most 0.01 eV.", "The crystal comes out as a metal with its U, which suits insulators: a U favours moments, and an order of charges or orbitals that would open a gap can be missed."]}, "run_times": {"relaxation_and_ground_state": ["The learned potential PET-OMat, first guess at the structure, which DFT may not use (15 atoms): 8 s on 4 vCPUs (AMD EPYC).", "r²SCAN+U single point, 8 runs (15 atoms, 18 k-points, spin-polarised): 83 s to 8.4 min each on 4 vCPUs (Intel Xeon), summing to 35 min.", "r²SCAN+U single point, 18 runs (spin-polarised): from 15 s (15 atoms, 72 k-points, light settings) to 5.7 min (30 atoms, 128 k-points) on 16 vCPUs, summing to 22 min.", "r²SCAN+U search for the lowest filling of the orbitals, 3 runs (spin-polarised, light settings): from 71 s (30 atoms, 4 k-points) to 4.0 min (15 atoms, 9 k-points) on 4 vCPUs (Intel Xeon), summing to 8.4 min.", "r²SCAN+U relaxation, 5 runs (15 atoms, spin-polarised): from 71 s (36 k-points, 6 steps) to 16 min (90 k-points, 10 steps) on 16 vCPUs, summing to 29 min.", "r²SCAN+U single point with band energies (30 atoms, 128 k-points, bands at 89 k-points, spin-polarised): 5.9 min on 16 vCPUs (Intel Xeon).", "r²SCAN+U single point with density of states (30 atoms, 30 k-points, 240-point k-mesh for the density of states, spin-polarised): 5.6 min on 16 vCPUs (Intel Xeon).", "r²SCAN+U+SOC single point with density of states (30 atoms, 30 k-points, 240-point k-mesh for the density of states): 48 min on 32 vCPUs (Intel Xeon).", "r²SCAN+U+SOC single point with band energies (30 atoms, 30 k-points, bands at 11 k-points): 30 min on 32 vCPUs (Intel Xeon).", "Together these used 61 vCPU-hours."]}}